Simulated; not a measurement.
{"formula": "InPS4", "space_group": "I-4", "property": "effective masses", "method": {"name": "r²SCAN without spin–orbit coupling or phonons, as the bare bands' conductivity masses, averaged over each edge's carriers at 300 K", "program": "The DFT code and BoltzTraP2 26.3.1", "known_error": "In our tests against HSE06 with spin–orbit coupling, r²SCAN's mean masses were 8% off for the electrons of 12 semiconductors and 13% off for the holes of nine, which were mostly too light."}, "notes": ["A carrier's mass is the harmonic mean over directions.", "The distance to the next band is the least at one k-point, among the states within 0.1 eV of the edge.", "Coordinates of k are in the reciprocal axes of the conventional cell.", "The remaining notes are on the crystal's structure and ground state.", "The gap in r²SCAN is typically 20 to 30% too narrow, by our tests."], "caution": "The crystal's structure or ground state is in some doubt; see the notes after the results.", "values": {"electron_mass_mₑ": 0.59, "electron_masses_by_direction_mₑ": {"in the ab plane": 0.56, "along c": 0.65}, "electron_density_of_states_mass_mₑ": 0.63, "effective_density_of_conduction_states_at_300_K_per_cm3": 1.3e+19, "conduction_bottom_at": "Γ", "distance_to_the_next_conduction_band_eV": 0.34, "hole_mass_mₑ": 1.1, "hole_masses_by_direction_mₑ": {"in the ab plane": 1.2, "along c": 0.82}, "hole_density_of_states_mass_mₑ": 1.7, "effective_density_of_valence_states_at_300_K_per_cm3": 5.3e+19, "valence_top_at": "zone-boundary point k = (0.5, 0.5, 0)", "distance_to_the_next_valence_band_eV": 0.4}, "structure": {"cell": {"a": 5.752, "c": 9.052}, "sites": [["In", "2a", 0, 0, 0], ["P", "2c", 0, 0.5, 0.25], ["S", "8g", 0.1952, 0.2685, 0.3693]], "relaxed_in": "r²SCAN", "starting_structure": "a measured one from the Crystallography Open Database"}, "ground_state": {"method": "r²SCAN", "program": "dft", "energy_above_hull_meV_per_atom": 0, "magnetic_order": "none"}, "notes_on_the_results": {"notes": ["The remaining notes are on the crystal's structure and ground state.", "Learned potentials relaxed some other structures of this formula and put them higher, and DFT didn't calculate them, so one may still be lower."]}, "run_times": {"this_property": ["r²SCAN single point with band energies, 2 runs (6 atoms, 4×4×4 k-mesh): 4 s (bands at 24 k-points) and 5 s (bands at 52 k-points) on 4 vCPUs (Intel Xeon 6975P-C).", "r²SCAN single point with band energies, 3 runs (6 atoms, 4×4×4 k-mesh): from 2 s (bands at 258 k-points) to 2 s (bands at 320 k-points) on one H100 GPU, summing to 7 s.", "r²SCAN single point with band energies (6 atoms, 4×4×4 k-mesh, bands at 320 k-points): 6 s on 16 vCPUs (Intel Xeon).", "BoltzTraP2, band interpolation and Boltzmann transport (6 atoms, 4 bands, 577 irreducible k-points): 25 s on 4 vCPUs (Intel Xeon).", "Together these used 3.9 vCPU-minutes and 7 s of an H100."]}}